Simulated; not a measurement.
{"formula": "Mn2NiZn9", "space_group": "P-1", "property": "orbital make-up of the electronic states", "method": {"name": "r²SCAN, with Löwdin's projections of the states", "program": "our DFT code", "known_error": "In our tests on 61 crystals, our DFT code and VASP agreed within 0.05 eV on a centre and 1 point on a share nine times in ten, but another choice of orbitals often changes a share by 10 to 60% of itself, and typically moves a centre by 0.1 eV, or by 0.3 for an early metal's d and 0.7 for a metal's p."}, "notes": ["Our DFT code projects the states on free atoms' orbitals, made orthogonal by Löwdin's method, and our own script averages over energy, so counts and shares are approximate.", "A shell's centre is the mean energy of the middle 80% of its filled states, over all its element's atoms, and its marks are the means around their 10% and 90% points. Its count includes its share of the bonds, so a formally empty shell has one too.", "In our tests against measurement (in arXiv:1505.05245 and arXiv:2007.11150), r²SCAN put the d states of Zn and Cd 1.6 to 3.2 eV too high.", "Energies are from the Fermi level, and states are counted down to −12 eV, or −17 for Zn 3d. A shell may have gaps between its marks, so its centre is a mean and needn't be a level. Weight in a distant band can pull a mark far out, and the centre too.", "Densities of states are of both spins, and are converged to about 5%, except beside narrow peaks and in dips. Those at the Fermi level are averaged over about 0.1 eV, so beside a steep edge they take in its tail.", "The remaining notes are on the crystal's structure and ground state.", "r²SCAN can give a metal moments that are too large, or that the real one lacks, and can choose the wrong order."], "caution": "Some of these results are doubtful; see the notes after them.", "structure": {"cell": {"a": 4.534, "b": 6.129, "c": 6.585, "alpha": 68.48, "beta": 86.53, "gamma": 74.04}, "sites": [["Mn", "2i", 0.0881, 0.2428, 0.5849], ["Ni", "1a", 0, 0, 0], ["Zn", "1h", 0.5, 0.5, 0.5], ["Zn", "2i", 0.1514, 0.5151, 0.1665], ["Zn", "2i", 0.255, 0.7547, 0.7552], ["Zn", "2i", 0.3184, 0.0061, 0.3221], ["Zn", "2i", 0.4258, 0.2408, 0.9167]], "relaxed_in": "r²SCAN", "starting_structure": "a calculated one from the Alexandria database"}, "values": {"filled_shells": {"Mn 3d": {"electrons_per_atom": 5.8, "centre_eV": -2.99, "lower_mark_eV": -4.6, "upper_mark_eV": -1.1}, "Ni 3d": {"electrons_per_atom": 9.1, "centre_eV": -1.78, "lower_mark_eV": -3.1, "upper_mark_eV": -1.0}, "Zn 3d": {"electrons_per_atom": 10.0, "centre_eV": -7.87, "lower_mark_eV": -8.5, "upper_mark_eV": -7.3}}, "states_at_the_fermi_level_per_eV_per_atom": 0.31, "mean_states_per_eV_per_atom_in_ranges_from_the_fermi_level": {"−1.5 to 0 eV": 0.47, "−0.3 to 0 eV": 0.32, "0 to 0.3 eV": 0.33, "0 to 1.5 eV": 0.4}, "shares_at_the_fermi_level_percent": {"Mn 3d": 28, "Ni 3d": 11, "Zn 3d": 2, "the rest": 59}, "states_at_the_fermi_level_per_eV_per_atom_of_its_element": {"Mn 3d": 0.52, "Ni 3d": 0.41, "Zn 3d": 0.007}}, "ground_state": {"method": "r²SCAN", "program": "our DFT code", "energy_above_hull_meV_per_atom": 70, "magnetic_order": "antiferromagnetic", "kind_of_order_is_decided_in_this_method": false}, "notes_on_the_results": {"notes": ["Within 1.5 eV of the Fermi level the density of states, per eV and atom and averaged over about 0.1 eV, is highest (0.86) at the lower end of that range. Within 1.5 eV of the Fermi level it is lowest (0.30) at −0.05 eV.", "The rest of the states lies in shells that aren't named, such as most elements' outer s, or in no orbital, as between the atoms. At the Fermi level it is so large that the named shells are a poor description. Most metals' empty p shells aren't projected on, so their neighbours' counts and shares take in part of that weight.", "The remaining notes are on the crystal's structure and ground state.", "The magnetic order is undecided, since the lowest states are too close to rank with confidence."]}, "run_times": {"this_property": ["Our DFT code, r²SCAN single point with density of states (24 atoms, 144 k-points, 990-point k-mesh for the density of states, spin-polarised): 7.3 min on 16 vCPUs (AMD EPYC)."]}}